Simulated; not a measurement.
{"step": "SiH4* → SiH3* + H*", "covered_by": "F*, 18 in the cell, or 14.5 a nm²", "face": "tetragonal MoSi₂(112)", "about": "Part of a network of reactions for the thermal atomic layer deposition of MoSi2 on itself. The slab was cut from the crystal at rev-vdW-DF2's lattice (a = 3.215, c = 7.867 Å), and is 8.3 Å thick, with its lowest 57% of atoms held and Si outermost. In rev-vdW-DF2 it had the lowest surface energy of 19 endings of 9 low-index faces that aren't polar, each in its smallest cell, at chemical potentials midway between those of the film's equilibria with its two neighbouring solids. In rev-vdW-DF2's tests of this slab with Cl, CO and an adatom, a finer k-mesh than the energies' moved an energy of adsorption by up to 0.02 eV (1.8%), a wider cell (where the site was the same) by 0.03 eV (2.3%), and more held layers by 0.09 eV (7.4%), where the percentages are of those energies' mean size. Its outer atoms shift off their symmetric places, in patterns that lie within 0.02 eV a cell of one another. The film is taken to be this form of the crystal, though it may grow in another, or be amorphous.", "method": "Plane-wave PAW DFT in our DFT code. rev-vdW-DF2 made the structures and vibrations, from starts that learned potentials proposed, and r²SCAN+rVV10, optB88-vdW and RPBE are single points on those structures. optB88-vdW is close kin to rev-vdW-DF2, so their agreement shows little. RPBE has no dispersion, so it binds large fragments too weakly, to the slab and to each other. A star marks what is adsorbed. Energies are electronic, with no zero-point energy unless they say so. PET-MAD ran with D3 dispersion. The slab is Mo24Si60, with its lowest 48 atoms held, in a cell of 1.24 nm² by 25 Å, with a dipole correction. Its k-mesh is 2×2 shifted for structures and 3×3 for energies, which are extrapolated from a Gaussian smearing of 0.2 eV. Each energy had a search for lower electronic states. rev-vdW-DF2's also tested for a magnet, and the other methods have spin only where it found one. In a bond or a structure the slab's atoms are marked (s) and the layer's (l), and z is from the slab's highest atom under the layer alone. Atoms count as bonded within 1.22 times the sum of their covalent radii plus 0.1 Å, and hollows of different stacking aren't told apart. Wavenumbers are with the slab held still, so by the reduced mass the stretch of a bond to one of its atoms is too low, by up to about half where that atom is much the lighter. The layer is held still too, so the stretch of a heavy atom's bond to one of its light atoms can be several times too low. The layer's copies are spectators, and whatever the equation names is added to them. Every structure has that same count, which stay whole on the slab but are arranged anew, and its energy is taken against the layer alone, as its own search arranged it, which needn't be the lowest way. What is added can squeeze the spectators into the rest of a small cell, which can cost more than on a wide face at this coverage. Only a metal atom that is added, bare or in a complex, may bond to spectators, and not if one of its ligands is their like. Any other bond to one counts as another species, and so as another step. Whether such a layer would form, or last at a process's temperature, isn't tested here. Each reactant and product is at its lowest found, in a cell of its own with the whole layer. But SiH4* was sought by landing the free molecule, so a lower form may lie behind a barrier. A path may pass through such a form, and the values still count from the given one.", "the_layer_alone_in_rev-vdW-DF2": {"copies_by_their_bonds": {"F to 1 Si": 13, "F to 1 Mo and 1 Si": 3, "F to 2 Si": 2}, "it_rebuilds_the_face": "It moves atoms of the slab by up to about 1.5 Å."}, "search": "The learned potential PET-MAD began 18 scans and 40 guesses with the bonds half made, tried tops in 112 further arrangements of the spectators, and refined the lowest. DFT tried 3 of its lowest paths, and a lower one may exist. Moves between sites, of the spectators too, are taken to be faster than the step.", "known_errors": ["Against 15 barriers of small molecules on Ru, Rh, Ir and NiAl, derived from measurements (three are those of functionals that match molecular beams, one of them RPBE), the mean absolute error was 0.41 eV (46% of the mean size) in rev-vdW-DF2, 0.50 (55%) in r²SCAN+rVV10, 0.35 (39%) in optB88-vdW and 0.16 (18%) in RPBE. On average rev-vdW-DF2 put the 7 from the gas 0.56 eV (77%) too low, the 5 splittings on the surface 0.29 eV (31%) too low and the 3 recombinations 0.28 eV (22%) too high. In rev-vdW-DF2, 29 differences between them of over 0.2 eV (0.87 on average) were 58% off, and 86% had the right sign. So rev-vdW-DF2 missed our pass mark (0.2 eV and 25%, with differences under 50% off and 85% right in sign). RPBE met it. Trends between faces are barely tested. No measured case had a halogen, a precursor or a large ligand, or was on Mo or a silicide.", "That check is of clean faces. Among spectators only two values were checked, water's binding among O on Ru and CO's barrier to burning among O on Rh (with 0.44 of a layer, against the measured 0.5), and the mean absolute error was 0.18 eV (20% of the mean size) in rev-vdW-DF2, 0.33 (37%) in r²SCAN+rVV10, 0.18 (21%) in optB88-vdW and 0.27 (30%) in RPBE. These are too few for a pass.", "A lower arrangement may exist. A fragment that is no step's reactant has seldom had such a start.", "Of 161 random states and tops on covered faces, a search twice as long from another seed found one lower by over 0.1 eV for 29 (18%), by 1.12 eV at most, and only a higher one for 25. It found one for 1 of the 2 that had none.", "In 14 random cases with no spin in the narrower cells, VASP's r²SCAN+rVV10 gave the saddles' heights over their two ends within 0.008 eV of this program's on average (1.0% of their mean size), and 0.04 eV at worst."], "outcome": "The top is a saddle that was converged on DFT's forces, with a negative curvature along its mode. DFT relaxations from its two sides gave the structures before and after it. Those could stop at 0.05 eV/Å, so either may be a shelf and no true minimum.", "top_above_the_reactants_eV": {"covered": {"r²SCAN+rVV10": 1.13, "optB88-vdW": 1.35, "RPBE": 1.75}, "clean": {"rev-vdW-DF2": 0.46, "r²SCAN+rVV10": 0.39, "optB88-vdW": 0.55, "RPBE": 0.6}}, "top_above_the_free_molecule_eV": {"covered": {"r²SCAN+rVV10": 0.66, "optB88-vdW": 0.95, "RPBE": 2.04, "signs": "agree"}, "clean": {"rev-vdW-DF2": 0.23, "r²SCAN+rVV10": 0.16, "optB88-vdW": 0.28, "RPBE": 0.7}}, "top_above_the_products_eV": {"covered": {"r²SCAN+rVV10": 1.07, "optB88-vdW": 1.19}, "clean": {"rev-vdW-DF2": 1.54, "r²SCAN+rVV10": 1.64, "optB88-vdW": 1.62, "RPBE": 1.69}}, "reaction_energy_eV": {"covered": {"rev-vdW-DF2": 0.17, "r²SCAN+rVV10": 0.05, "optB88-vdW": 0.15, "RPBE": 0.57, "range": "0.52 eV, 221% of their mean size (0.12 eV without RPBE)", "signs": "agree"}, "clean": {"rev-vdW-DF2": -1.08, "r²SCAN+rVV10": -1.25, "optB88-vdW": -1.06, "RPBE": -1.09}}, "rise_of_the_top_from_the_clean_face_eV": {"r²SCAN+rVV10": 0.5, "optB88-vdW": 0.67, "RPBE": 1.34, "signs": "agree"}, "rates": {"about": "By transition-state theory, at kT/h over the highest in free energy of the top and the two sides, with no tunnelling, diffusion or count of equivalent paths. Where two fragments meet, a constant is per site, and is to be multiplied by both coverages. The adsorbate's atoms vibrate harmonically on a rigid slab, with imaginary modes and those under 50 cm⁻¹ raised to that, which understates the entropy of what is loosely bound. They leave out the layer's own vibrations and the entropy of its arrangements.", "°C": [200, 300, 400], "forward": {"rev-vdW-DF2_zero_point_change_to_the_top_eV": 0.03, "rev-vdW-DF2_prefactor_over_the_top_at_300_°C_per_s": "6.8e+10", "log10_rate_constant_per_s": {"rev-vdW-DF2": [-1.9, 0.3, 1.8], "r²SCAN+rVV10": [-1.4, 0.7, 2.2], "optB88-vdW": [-3.7, -1.2, 0.5], "RPBE": [-8.1, -4.8, -2.5], "range": [6.7, 5.5, 4.7], "range_without_RPBE": [2.3, 1.9, 1.7]}}, "backward": {"rev-vdW-DF2_zero_point_change_to_the_top_eV": 0.03, "rev-vdW-DF2_prefactor_over_the_top_at_300_°C_per_s": "1.2e+12", "log10_rate_constant_per_s": {"rev-vdW-DF2": [1.0, 2.9, 4.3], "r²SCAN+rVV10": [0.3, 2.4, 3.8], "optB88-vdW": [-0.9, 1.3, 2.9], "RPBE": [-0.8, 1.4, 3.0], "range": [1.9, 1.6, 1.4], "range_without_RPBE": [1.9, 1.6, 1.4]}}, "from_the_gas": {"about": "Of an ideal gas that is trapped at every collision, and then either leaves or takes this step, on 15 sites a nm². It assumes a free way to where the path begins, which may be a ready hole in the layer, so the real chance may be orders of magnitude lower.", "collisions_per_site_and_s_at_10_Pa": [14000.0, 13000.0, 12000.0], "log10_chance_per_collision_if_the_way_in_is_free": {"rev-vdW-DF2": [-13.5, -11.7, -10.4], "r²SCAN+rVV10": [-11.4, -10.0, -8.9], "optB88-vdW": [-14.4, -12.5, -11.1], "RPBE": [-26.1, -22.1, -19.2], "range": [14.7, 12.1, 10.3], "range_without_RPBE": [3.0, 2.5, 2.2]}}}, "in_rev-vdW-DF2": {"apart": {"SiH4*": "no bond to the slab", "H*": "H to 1 Mo and 1 Si", "SiH3*": "Si to 1 Si"}, "along_the_path": {"before": {"eV_against_the_top_on_the_structures_mesh": -0.17, "parting_Si1–H4_Å": 1.63, "bonded": "H to 1 Mo"}, "top": {"eV_against_the_top_on_the_structures_mesh": 0.0, "parting_Si1–H4_Å": 2.46, "bonded": "Si to 1 Si; H to 1 Mo and 1 Si"}, "after": {"eV_against_the_top_on_the_structures_mesh": -0.08, "parting_Si1–H4_Å": 2.92, "bonded": "Si to 1 Si; H to 1 Mo and 1 Si"}}, "at_the_top": {"bonds_to_the_slab_Å": {"Si1–Si(s)": [2.61], "H4–Si(s)": [1.74], "H4–Mo(s)": [1.75]}, "own_bonds_Å": {"Si1–H2": 1.48, "Si1–H3": 1.48, "Si1–H5": 1.48}, "bader_charge_e": -0.01, "bader_charges_e": {"Si1": 2.23, "H2": -0.59, "H3": -0.61, "H4": -0.45, "H5": -0.58}, "work_function_eV": {"the_layer_alone": 6.87, "with_it": 6.37}, "wavenumbers_cm-1": "101 161 172 441 465 496 547 805 913 931 966 1820 2208 2245 2250", "to_the_nearest_spectators_Å": ["H3–F(l) 2.32", "H4–F(l) 2.38", "H4–F(l) 2.48"], "structure_Å": "Si1 0.00 0.00 1.14; H2 0.58 -1.24 1.69; H3 -1.48 -0.03 1.19; H4 0.32 -2.00 -0.26; H5 0.56 1.23 1.74; Si(s) -0.18 1.05 -1.24; Mo(s) 0.57 -1.35 -1.86; Si(s) -0.95 -3.17 -0.54; F(l) -3.03 -1.28 0.00; F(l) 0.37 -4.37 -0.14; F(l) 2.45 -2.82 0.69"}}, "notes": ["In RPBE the reactant lies above the free molecule at this structure, so barriers and rates from that state mean little there."], "doubts": ["Some of these results are doubtful; see the notes after them."], "notes_on_the_results": {"doubts": ["SiH4*, with the layer, moves an atom of the slab by about 1.42 Å, so it doesn't simply lie on the face as that was cut.", "H*, with the layer, moves an atom of the slab by about 1.55 Å, so it doesn't simply lie on the face as that was cut.", "SiH3*, with the layer, moves an atom of the slab by about 1.49 Å, so it doesn't simply lie on the face as that was cut.", "In rev-vdW-DF2 1 of 4 starts of SiH3* didn't stay as they were. The lowest of those moved an atom of the surface by 2.2 Å, 0.02 eV below the given state, which may be short-lived.", "On a rigid slab the saddle has no imaginary mode, so its lowest one is left out of the rates.", "The top, with the layer, moves an atom of the slab by about 1.26 Å, so it doesn't simply lie on the face as that was cut."]}, "run_times": ["a search for a fragment's layers with the learned potential PET-MAD (113 atoms): 2,383 s on 16 vCPUs (AMD EPYC).", "anneals by molecular dynamics, and relaxations with a learned potential, and not DFT (102 atoms): 85 s on one shared H100.", "relaxations with a learned potential, and not DFT (102 atoms): 3 s on one shared H100.", "rev-vdW-DF2 relaxation of a slab in our DFT code, 5 runs (102 atoms): 80 to 124 s each on 16 vCPUs (AMD EPYC, Intel Xeon).", "rev-vdW-DF2 single point on a slab in our DFT code, with a search for lower electronic states, 3 runs (102 to 107 atoms): 19 to 391 s each on 16 vCPUs (AMD EPYC, Intel Xeon).", "a search for a fragment's poses with the learned potential PET-MAD (89 atoms): 135 s on 16 vCPUs (AMD EPYC).", "a search for a step's saddles with the learned potential PET-MAD, 2 runs (89 to 107 atoms): 824 to 2,525 s each on 16 vCPUs (AMD EPYC).", "a search for a fragment's poses among spectators with the learned potential PET-MAD (107 atoms): 633 s on 16 vCPUs (Intel Xeon).", "rev-vdW-DF2 search for a saddle and its ends in our DFT code, with the learned potential PET-MAD choosing the steps (107 atoms): 934 s on 16 vCPUs (AMD EPYC).", "r²SCAN+rVV10 single point on a slab in our DFT code, with a search for lower electronic states, 2 runs (102 to 107 atoms): 132 to 135 s each on 16 vCPUs (AMD EPYC).", "optB88-vdW single point on a slab in our DFT code, with a search for lower electronic states, 2 runs (102 to 107 atoms): 37 to 41 s each on 16 vCPUs (AMD EPYC).", "RPBE single point on a slab in our DFT code, with a search for lower electronic states, 2 runs (102 to 107 atoms): 23 to 127 s each on 16 vCPUs (AMD EPYC, Intel Xeon).", "rev-vdW-DF2 force constants of an adsorbate by finite differences in our DFT code (107 atoms): 795 s on 16 vCPUs (Intel Xeon)."]}